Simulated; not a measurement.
{"formula": "Ba2AgZn4Ga3", "space_group": "P-4m2", "property": "vacancy", "of": {"defect": "Ga vacancy", "site": ["Ga", "2g", 0, 0.5, 0.6257], "charge": 0}, "method": {"name": "r²SCAN supercell, relaxed in a fixed cell", "program": "dft", "known_error": "In 25 pure metals the vacancy's energy was 0.3 eV from the measured one on average and up to 1.1 eV off; no alloy or metallic compound was checked, and of magnetic compounds only two oxides, whose O vacancies were 0.3 and 0.9 eV too high."}, "notes": ["It is in a supercell of 50 atoms that repeats every 10.2 Å.", "In the compound the chemical potential of Ga is at most its element's, and wherever it is lower, the vacancy costs less by as much.", "An element's sites are numbered in the order in which the structure lists them."], "values": {"formation_energy_with_its_atom_put_in_its_element_eV": 1.29, "the_same_with_no_atom_moved_eV": 1.6, "element_as": "α-Ga (space group Cmce)", "change_of_net_moment_muB": 0.0}, "structure": {"cell": {"a": 4.582, "c": 10.577}, "sites": [["Ba", "2g", 0, 0.5, 0.2527], ["Ag", "1a", 0, 0, 0], ["Zn", "1c", 0.5, 0.5, 0.5], ["Zn", "1d", 0, 0, 0.5], ["Zn", "2g", 0, 0.5, 0.8751], ["Ga", "1b", 0.5, 0.5, 0], ["Ga", "2g", 0, 0.5, 0.6257]], "relaxed_in": "r²SCAN", "starting_structure": "a calculated one from the Alexandria database"}, "ground_state": {"method": "r²SCAN", "program": "dft", "energy_above_hull_meV_per_atom": 41, "magnetic_order": "none"}, "notes_on_the_results": {"notes": ["Of the sites that DFT relaxed, the cheapest is Ga2.", "Relaxing moves the nearest atoms: 5 Zn by 0.35 Å outwards on average. The only distance that shortens by 0.4 Å or more, to under 3.6 Å, is Ba–Zn, from 3.99 to 3.56 Å.", "A learned potential (PET-OMat) gave DFT its first guesses, and found no other low minimum by pushing the atoms around this vacancy. From the undistorted crystal, DFT reached the same energy. Also relaxed: Ga1, 0.03 eV higher (its largest move is Zn's 0.21 Å)."]}, "run_times": {"this_property": ["The learned potential PET-OMat, relaxations of a supercell with a vacancy (49 atoms, 2 defect positions): 31 s on 16 vCPUs (AMD EPYC).", "r²SCAN relaxation in a fixed cell, 4 runs (18 k-points): from 62 s (50 atoms, 4 steps) to 85 s (49 atoms, 6 steps) on 16 vCPUs, summing to 4.8 min.", "r²SCAN single point, 10 runs (49 atoms): from 41 s (18 k-points) to 2.9 min (144 k-points) on 16 vCPUs, summing to 15 min.", "r²SCAN single point, 2 runs (10 atoms): 22 s (90 k-points) and 2.3 min (720 k-points) on 4 vCPUs (AMD EPYC).", "Together these used 5.6 vCPU-hours.", "Its runs, timed or not, include those on the perfect crystal, but not any shared ones behind its element's energy."]}}